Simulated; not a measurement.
{"formula": "La2Pt6AlGe", "space_group": "C2/m", "property": "Bader charges", "method": {"name": "r²SCAN, with Bader's analysis of the density", "program": "our DFT code", "known_error": "In our tests on over 100 crystals, our DFT code's and VASP's mean charges of an element differed by 0.01 e in the median, and by about 0.3 e at most, in perchlorates, where our DFT code's match a calculation with all the electrons."}, "notes": ["Sites are numbered by element in the order of the structure's list, and are given only where an element's atoms differ by 0.05 e or more.", "A Bader charge is not an oxidation state: in a salt it's usually smaller, and in an alloy it also counts how the atoms share the space.", "Our own script averages the atoms' charges, and gives any maximum of the density on a bond between two like atoms of a non-metal or metalloid to those atoms.", "Electrons between the atoms, as in an electride, count as an atom's unless the density has a maximum there.", "The values leave out spin–orbit coupling."], "values": {"mean_charges_e": {"La": 1.77, "Pt": -1.01, "Al": 2.07, "Ge": 0.48}, "charges_of_unlike_sites_e": {"Pt1": -0.91, "Pt2": -1.06}, "mean_basin_volumes_Å3": {"La": 21.2, "Pt": 23.6, "Al": 5.8, "Ge": 14.3}}, "structure": {"cell": {"a": 11.979, "b": 5.487, "c": 8.426, "beta": 132.38}, "sites": [["La", "4i", 0.2526, 0, 0.799], ["Pt", "4i", 0.248, 0, 0.3822], ["Pt", "8j", 0.0047, 0.2514, 0.2528], ["Al", "2a", 0, 0, 0], ["Ge", "2d", 0, 0.5, 0.5]], "relaxed_in": "r²SCAN", "starting_structure": "a calculated one from the Alexandria database"}, "ground_state": {"method": "r²SCAN", "program": "our DFT code", "energy_above_hull_meV_per_atom": 93, "magnetic_order": "none"}, "run_times": {"this_property": ["Our DFT code, r²SCAN single point with Bader charges (10 atoms, 486 k-points): 23 s on 16 vCPUs (Intel Xeon)."]}}